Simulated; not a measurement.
{"formula": "C14H20O3", "space_group": "P-1", "property": "band gap", "method": {"name": "HSE06, without phonons or spin–orbit coupling, but for the values that name the coupling", "program": "dft", "known_error": "In our tests on crystals of molecules or rare-gas atoms, HSE06's gap was 2 to 4.6 eV narrower than our G₀W₀'s and 3.8 narrower than one measured band gap, though 0.3 above one edge of absorption."}, "notes": ["Coordinates of k are in the reciprocal axes of the conventional cell."], "caution": "The crystal's structure or ground state is in some doubt; see the notes after the results.", "values": {"band_gap_eV": 5.13, "gap_type": "direct", "valence_top_at": "zone-boundary point k = (0, 0.5, −0.5)", "conduction_bottom_at": "zone-boundary point k = (0, 0.5, −0.5)", "least_direct_gap_eV": 5.13, "band_gap_with_spin_orbit_eV": 5.13}, "structure": {"cell": {"a": 7.052, "b": 10.132, "c": 9.792, "alpha": 108.56, "beta": 106.35, "gamma": 102.72}, "sites": [["C", "2i", -0.0136, 0.0499, 0.2687], ["C", "2i", 0.0943, 0.4514, 0.6992], ["C", "2i", 0.0975, 0.6623, 0.3191], ["C", "2i", 0.2201, 0.1333, 0.3658], ["C", "2i", 0.2299, 0.3746, 0.6238], ["C", "2i", 0.2422, 0.5607, 0.864], ["C", "2i", 0.2602, 0.7241, 0.921], ["C", "2i", 0.2739, 0.14, 0.5308], ["C", "2i", 0.2782, 0.2934, 0.383], ["C", "2i", 0.3494, 0.0572, 0.2889], ["C", "2i", 0.3817, 0.2897, 0.0104], ["C", "2i", 0.4529, 0.4696, 0.733], ["C", "2i", 0.4567, 0.5704, 0.8613], ["C", "2i", 0.4846, 0.8017, 0.0467], ["H", "2i", 0.0514, 0.9552, 0.8496], ["H", "2i", 0.0567, 0.0631, 0.7385], ["H", "2i", 0.1097, 0.8954, 0.6808], ["H", "2i", 0.0375, 0.5109, 0.6295], ["H", "2i", 0.1412, 0.7471, 0.9671], ["H", "2i", 0.1964, 0.7403, 0.4419], ["H", "2i", 0.2155, 0.52, 0.9507], ["H", "2i", 0.2173, 0.0298, 0.5292], ["H", "2i", 0.246, 0.7588, 0.8244], ["H", "2i", 0.222, 0.2992, 0.2699], ["H", "2i", 0.3104, 0.9423, 0.2763], ["H", "2i", 0.2759, 0.2336, 0.0531], ["H", "2i", 0.3165, 0.0556, 0.1721], ["H", "2i", 0.2827, 0.3088, 0.9157], ["H", "2i", 0.4449, 0.1875, 0.5962], ["H", "2i", 0.4498, 0.3483, 0.4362], ["H", "2i", 0.4123, 0.5406, 0.2956], ["H", "2i", 0.4813, 0.7974, 0.156], ["H", "2i", 0.5183, 0.1136, 0.3557], ["H", "2i", 0.4512, 0.082, 0.9317], ["O", "2i", 0.1724, 0.2259, 0.6114], ["O", "2i", 0.1811, 0.3746, 0.4727], ["O", "2i", 0.1498, 0.6724, 0.2143]], "relaxed_in": "r²SCAN+rVV10", "starting_structure": "a measured one from the Crystallography Open Database"}, "ground_state": {"method": "r²SCAN+rVV10", "program": "dft", "energy_above_hull_meV_per_atom": 174, "band_gap_eV": 3.95, "magnetic_order": "none"}, "notes_on_the_results": {"notes": ["Spin–orbit coupling doesn't change the gap in r²SCAN on this structure, and so is taken not to change HSE06's.", "The remaining notes are on the crystal's structure and ground state.", "The crystal's relaxation moved far from the starting structure.", "Its volume ends 13% smaller and its cell's a ends 8% shorter than in the measured structure from which it began. The calculation leaves out thermal and zero-point expansion."]}, "run_times": {"this_property": ["HSE06 single point with band energies (74 atoms, 12 k-points, bands at 6 k-points): 35 s on 32 vCPUs (Intel Xeon).", "r²SCAN single point, 2 runs (74 atoms): 5 s (24 k-points) and 28 s (80 k-points) on 16 vCPUs.", "r²SCAN single point with band energies, 2 runs (74 atoms, 24 k-points): 19 s (bands at 15 k-points) and 24 s (bands at 76 k-points) on 16 vCPUs.", "r²SCAN+SOC single point with band energies (74 atoms, 24 k-points, with a search for the band edges over many further k-points): 43 s on 16 vCPUs (Intel Xeon).", "Together these used 50 vCPU-minutes.", "Of these, the runs added for a study of the band edges with spin–orbit coupling (methods run: r²SCAN, r²SCAN+SOC) used 32 vCPU-minutes.", "A calculation may also rest on runs that weren't added for it."]}}